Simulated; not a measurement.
{"material": "amorphous Ge₃₇Se₅₇Te₆", "family": "selector and phase-change alloys", "design": {"base": "Se", "second": "Ge", "second_percent": 37, "third": "Te", "third_percent": 6, "fourth": null, "fourth_percent": 0}, "nominal_atomic_percent": {"Ge": 37.0, "Se": 57.0, "Te": 6.0}, "method": "One cell of this glass, which learned potentials quenched from the melt and DFT then relaxed. One cell's values scatter about the glass's. The melts were cooled under a load, which was chosen to bring six trial glasses near their measured densities. So fast a quench leaves more disorder than a real glass has, and the composition may really crystallise or unmix. VASP then calculated the cells in r²SCAN+rVV10 at one k-point, without spin. A cell counts as relaxed if no force is over 0.15 eV/Å. A learned potential proposes how the ions follow a strain or a field, and directions in which it slides are pinned. That can leave one cell's modulus a fifth too high. The moduli are Voigt's averages, an upper bound. Neighbours are counted within 0.4 Å of the sum of their covalent radii but not across four-membered rings, and their means are over the atoms. The mean bond length averages each kind of bond's median. The formation energy is from the elements' crystals and molecules, whose runs had their own cutoff and k-meshes, with no correction. The electrons' responses are plain r²SCAN's. The spectrum is of independent electrons on a finer mesh, with the empty bands raised by HSE06's shift. Tauc's line is fitted where α is 100,000 to 400,000 per cm. The index is at 1550 nm, from that spectrum alone. The index leaves out the defects' absorption, below the Tauc gap or under 0.25 eV in r²SCAN. A nearly gapless cell's index can be a fifth from the others'.", "check_against_measurements": {"summary": "Against measurements on chalcogenide films and glasses, this method's mean error, and its root-mean-square error in a change, were: density 3% low and 4% (32 cases, and 1 with no value); Young's modulus 14% low and 20% (32 cases); index 7% high and 11% (18 cases); dielectric constant κ 4% high and 24% (8 cases, and 2 with no value); Tauc gap 22% low and 29% (27 cases). Over amorphous materials of all sorts, they were 1% high and 2% for 50 bond lengths, and 1% high and 13% for 53 coordination numbers. Between like materials the Tauc gap did no better than predicting no change. There were too few cases to judge dielectric constant κ. No formation energy or thermal conductivity was compared.", "properties": {"density": {"bar": "met", "least_change_taken_as_resolved": "10%"}, "Young's modulus": {"bar": "missed, with an error in a change of 20%, against a bar of 13% and 44% for predicting no change", "least_change_taken_as_resolved": "22%"}, "refractive index": {"bar": "missed, with an error in a change of 11%, against a bar of 3.5% and 22% for predicting no change", "least_change_taken_as_resolved": "13%"}, "mean bond length": {"bar": "missed, with an error in a change of 2.7% among films, against a bar of 2% and 22% for predicting no change", "least_change_taken_as_resolved": "4%"}, "mean coordination number": {"bar": "missed, with an error in a change of 13% (15% among films), against a bar of 10% and 69% for predicting no change", "least_change_taken_as_resolved": "17%"}}, "failed": {"Tauc gap, between like materials": "an error in a change of 29%, against a bar of 9% and 24% for predicting no change"}}, "atoms_in_the_cell": {"Ge": 37, "Se": 57, "Te": 6}, "density_g_per_cm3": 4.456, "youngs_modulus_gpa": 20.815, "mean_coordination": 2.72, "mean_bond_length_angstrom": 2.419, "formation_energy_ev_per_atom": -0.168, "refractive_index": 2.81, "tauc_gap_ev": 1.239, "bulk_modulus_gpa": 15.158, "shear_modulus_gpa": 8.187, "hse06_gap_between_levels_at_gamma_ev": 1.277, "failures": ["It gave no response to a field. Its ε∞ was very uneven or far too large, as a level in the gap can make it, and is left out."], "structure_from_the_learned_potential": {"cubic_cell_side_angstrom": 14.407, "positions_angstrom": {"Ge": [[7.951, 0.12, 12.682], [3.976, 6.599, 11.019], [8.346, 6.025, 2.774], [11.644, 14.053, 5.027], [11.751, 0.483, 8.657], [0.712, 7.789, 9.849], [12.474, 8.52, 11.961], [4.515, 2.526, 4.086], [10.815, 6.417, 10.449], [11.543, 10.393, 5.358], [8.051, 9.045, 6.165], [11.33, 14.263, 12.262], [10.6, 7.259, 0.321], [8.964, 1.721, 9.438], [10.01, 14.108, 1.462], [3.704, 6.087, 7.268], [9.535, 11.237, 14.265], [4.58, 8.674, 13.204], [14.274, 10.967, 3.223], [13.835, 6.316, 8.22], [0.883, 5.549, 5.264], [13.835, 0.917, 7.183], [0.569, 9.284, 6.219], [12.144, 5.473, 1.21], [3.054, 11.173, 1.1], [6.649, 3.764, 1.594], [3.792, 13.849, 9.864], [13.957, 13.731, 1.382], [0.174, 3.744, 0.87], [2.429, 14.269, 13.178], [5.357, 12.107, 12.655], [0.199, 14.156, 10.366], [4.547, 14.138, 6.242], [3.523, 2.639, 0.63], [13.644, 3.866, 4.302], [6.297, 11.578, 6.079], [7.906, 2.958, 6.029]], "Se": [[6.003, 5.875, 2.484], [1.812, 3.37, 13.586], [0.459, 11.316, 0.931], [3.132, 0.654, 4.568], [8.641, 7.182, 13.37], [13.355, 10.898, 6.883], [10.365, 8.529, 6.22], [10.761, 8.804, 10.354], [9.471, 1.323, 14.078], [12.089, 9.099, 14.23], [11.673, 4.987, 3.527], [11.075, 1.95, 10.564], [5.608, 3.087, 13.966], [10.1, 12.145, 4.92], [5.579, 12.305, 10.308], [2.766, 6.509, 4.505], [4.965, 5.282, 9.428], [1.79, 12.593, 9.546], [12.407, 9.553, 3.284], [14.398, 9.64, 11.166], [9.272, 12.712, 11.922], [10.624, 1.059, 3.25], [9.477, 14.329, 8.001], [12.412, 3.456, 14.359], [4.126, 8.986, 10.862], [12.605, 2.901, 6.175], [0.178, 2.284, 2.793], [3.514, 1.136, 11.537], [6.818, 13.844, 5.584], [1.304, 4.832, 7.601], [8.985, 4.155, 1.441], [12.658, 6.169, 11.973], [1.71, 9.872, 4.223], [8.463, 3.78, 8.396], [0.1, 14.288, 12.774], [7.17, 1.549, 10.972], [1.635, 6.094, 11.225], [7.108, 6.883, 6.537], [13.932, 13.233, 3.869], [6.932, 10.094, 4.339], [6.002, 13.99, 13.899], [2.987, 0.315, 1.032], [6.384, 10.22, 13.644], [7.405, 10.522, 7.891], [6.517, 1.849, 3.003], [8.35, 12.488, 1.622], [2.905, 8.819, 0.431], [0.29, 1.868, 9.406], [11.704, 12.729, 0.515], [3.978, 11.864, 6.544], [12.526, 12.98, 10.02], [5.078, 6.381, 13.132], [2.957, 11.888, 12.999], [13.578, 7.306, 5.955], [4.347, 1.038, 8.22], [9.443, 8.084, 2.265], [3.334, 3.96, 2.586]], "Te": [[2.362, 8.93, 8.133], [5.246, 3.672, 6.271], [8.923, 5.505, 5.347], [11.525, 5.077, 8.334], [0.192, 6.288, 1.36], [8.683, 5.431, 11.54]]}}, "structure_relaxed_by_dft": {"cubic_cell_side_angstrom": 14.365, "positions_angstrom": {"Ge": [[7.932, 0.138, 12.614], [3.81, 6.648, 11.2], [8.323, 6.006, 2.796], [11.703, 13.998, 4.935], [11.68, 0.42, 8.629], [0.685, 7.728, 9.887], [12.368, 8.509, 11.962], [4.516, 2.54, 4.069], [10.665, 6.416, 10.414], [11.595, 10.422, 5.333], [8.089, 9.011, 6.152], [11.289, 14.163, 12.365], [10.535, 7.202, 0.308], [8.918, 1.724, 9.385], [10.007, 13.993, 1.431], [3.62, 6.289, 7.414], [9.045, 11.088, 14.14], [4.458, 8.705, 13.449], [14.247, 10.892, 2.999], [13.766, 6.39, 8.178], [0.844, 5.605, 5.26], [13.732, 0.866, 7.13], [0.843, 9.351, 6.106], [12.108, 5.436, 1.161], [2.934, 11.331, 1.463], [6.654, 3.723, 1.573], [3.829, 13.821, 9.803], [13.91, 13.731, 1.249], [0.216, 3.727, 0.864], [2.492, 14.128, 13.136], [5.443, 12.062, 12.578], [0.223, 14.055, 10.306], [4.511, 14.108, 6.197], [3.561, 2.603, 0.621], [13.636, 3.877, 4.307], [6.242, 11.504, 6.034], [7.952, 2.91, 5.947]], "Se": [[5.977, 5.806, 2.531], [1.837, 3.333, 13.535], [0.406, 11.326, 0.704], [3.055, 0.722, 4.592], [8.549, 7.086, 13.348], [13.379, 10.953, 6.783], [10.401, 8.533, 6.174], [10.624, 8.813, 10.379], [9.478, 1.304, 14.013], [11.946, 9.11, 14.215], [11.646, 4.955, 3.482], [11.027, 1.936, 10.495], [5.641, 3.069, 13.886], [10.104, 12.133, 4.842], [5.628, 12.309, 10.231], [2.751, 6.435, 4.421], [4.872, 5.527, 9.471], [1.846, 12.536, 9.438], [12.37, 9.505, 3.246], [14.319, 9.592, 11.19], [9.238, 12.665, 11.867], [10.63, 1.038, 3.182], [9.39, 14.273, 7.957], [12.42, 3.394, 14.295], [3.837, 9.04, 11.069], [12.551, 2.889, 6.172], [0.214, 2.28, 2.801], [3.464, 1.118, 11.476], [6.741, 13.746, 5.425], [1.281, 4.906, 7.607], [8.996, 4.115, 1.501], [12.477, 6.147, 11.977], [1.823, 9.826, 3.747], [8.306, 3.755, 8.336], [0.16, 14.194, 12.713], [7.139, 1.583, 10.925], [1.495, 5.994, 11.287], [7.181, 6.834, 6.55], [13.965, 13.147, 3.753], [6.862, 9.97, 4.33], [5.986, 13.967, 13.827], [3.042, 0.287, 1.021], [6.727, 10.181, 13.217], [7.402, 10.505, 7.854], [6.445, 1.752, 2.915], [8.24, 12.488, 1.641], [3.275, 8.954, 1.144], [0.255, 1.814, 9.333], [11.725, 12.654, 0.492], [3.929, 11.828, 6.553], [12.496, 12.887, 9.988], [4.783, 6.337, 13.355], [3.076, 11.783, 13.014], [13.545, 7.336, 5.921], [4.495, 1.055, 8.174], [9.37, 8.073, 2.239], [3.334, 3.977, 2.555]], "Te": [[2.569, 8.779, 8.429], [5.347, 3.679, 6.202], [9.003, 5.486, 5.33], [11.476, 5.114, 8.327], [0.188, 6.3, 1.283], [8.57, 5.347, 11.509]]}}, "run_times": ["melt and quench on a learned NEP in LAMMPS, and an anneal on PET-MAD-S 1.6, 6 runs (100 atoms): 1,077 to 1,268 s each on 4 vCPUs (AMD EPYC).", "r²SCAN+rVV10 relaxation in VASP, 6 runs (100 atoms): 302 to 1,131 s each on 16 vCPUs (AMD EPYC).", "r²SCAN response to a field in VASP, 4 runs (100 atoms): 936 to 2,833 s each on 16 vCPUs (AMD EPYC, Intel Xeon).", "r²SCAN+rVV10 force constants in VASP, 4 runs (100 atoms): 511 to 644 s each on 16 vCPUs (AMD EPYC).", "r²SCAN+rVV10 elastic constants in VASP, 6 runs (100 atoms): 714 to 2,853 s each on 16 vCPUs (AMD EPYC).", "HSE06 levels in VASP, 4 runs (100 atoms): 170 to 334 s each on 16 vCPUs (AMD EPYC, Intel Xeon).", "r²SCAN optical spectrum in VASP, 4 runs (100 atoms): 442 to 836 s each on 16 vCPUs (AMD EPYC)."]}